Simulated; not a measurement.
{"formula": "BaSi4O9", "space_group": "P-6c2", "property": "elastic stiffness", "method": {"name": "r²SCAN, from the stresses under strains of about 1% with the atoms relaxed, at 0 K", "program": "dft", "known_error": "In our tests of r²SCAN on semiconductors and insulators without moments, the bulk modulus was typically 6% from the measured one (167 crystals), and the shear modulus 4%, mostly too high (57)."}, "notes": ["The constants are the independent ones, in Voigt's notation, with x along a and y in the plane of a and b.", "The first three moduli are a polycrystal's, as Hill's means of Reuss's and Voigt's bounds, and they give the sound speeds and the Debye temperature. The hydrostatic bulk modulus is a single crystal's, in the limit of zero pressure. The minimum conductivity is Cahill's estimate of what vibrations alone would carry in the same solid fully disordered, at high temperature, and isn't the crystal's.", "An elastically stable crystal can still have unstable vibrations.", "The remaining notes are on the crystal's structure and ground state.", "The gap in r²SCAN is typically 20 to 30% too narrow, by our tests."], "values": {"bulk_modulus_GPa": 147, "shear_modulus_GPa": 81.7, "young_modulus_GPa": 207, "poisson_ratio": 0.27, "elastically_stable": true, "elastic_constants_GPa": {"C11": 247, "C12": 77.5, "C13": 94.9, "C33": 308, "C44": 73.9}, "density_g_per_cm3": 3.8, "hydrostatic_bulk_modulus_GPa": 146, "bulk_modulus_bounds_GPa": [146, 149], "shear_modulus_bounds_GPa": [81.2, 82.2], "universal_anisotropy_index": 0.07, "bulk_over_shear_modulus": 1.8, "young_moduli_along_x_y_z_GPa": [207, 207, 253], "linear_compressibilities_along_x_y_z_per_TPa": [2.6, 2.6, 1.64], "longitudinal_sound_speed_km_per_s": 8.21, "transverse_sound_speed_km_per_s": 4.64, "mean_sound_speed_km_per_s": 5.16, "debye_temperature_K": 665, "minimum_lattice_thermal_conductivity_W_per_m_K": 1.8}, "structure": {"cell": {"a": 6.511, "c": 9.376}, "sites": [["Ba", "2a", 0, 0, 0], ["Si", "2c", "1/3", "2/3", 0], ["Si", "6k", 0.4544, 0.0328, 0.25], ["O", "6k", 0.4024, 0.2567, 0.25], ["O", "12l", 0.1103, 0.4395, 0.107]], "relaxed_in": "r²SCAN", "starting_structure": "a calculated one from the Materials Project"}, "ground_state": {"method": "r²SCAN", "program": "dft", "energy_above_hull_meV_per_atom": 9, "magnetic_order": "none"}, "run_times": {"this_property": ["r²SCAN relaxation in a fixed cell for the elastic constants, 5 runs (28 atoms, 75 k-points): from 6 s (1 step) to 2.3 min (7 steps) on 16 vCPUs (AMD EPYC), summing to 4.1 min."]}}